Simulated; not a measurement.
{"series": "Crystals of Al2 with 4 ligands bound by 1 C, 2 ligands bound by 1 O to 2 metal atoms", "what_changes": "the ligands, or the crystal's form", "about": "These values are gathered from the members' own records, and the series may have further members that aren't given here. A pair of members is compared in the methods that have both. The methods disagree on it if two put it in opposite orders, each by more than any stated margin, and it's otherwise too close to tell if one is within that margin. Signs are counted likewise. A percentage is null where the mean size is within the margin. Agreement between methods doesn't show that they're right.", "quantities": [{"quantity": "the static energy of sublimation, in kJ/mol", "methods_and_checks": ["Plane-wave PAW DFT in VASP 6.6.1, at 520 eV, without spin–orbit coupling. rev-vdW-DF2 relaxed the crystal, with its cell and in its starting symmetry unless a mode at Γ proved clearly unstable, and the free molecule. r²SCAN-D4, r²SCAN+rVV10 and, in all but the dearest crystals, PBE0-D4 are single points on those structures. The compound is taken to stay this crystal and to evaporate whole: melting, other crystal forms, the loss of a ligand and decomposition weren't calculated, so a value doesn't show that it can be sublimed. In a check against measurements, rev-vdW-DF2 met our marks for enthalpies and temperatures, but missed our mark for changes between like compounds. They're mostly halides, carbonyls, cyclopentadienyls and β-diketonates, with no amide or alkoxide. Some vibrations, single points and gases' shapes were redone after its first scores. On 69 measured crystals the enthalpy's mean error was 13% in rev-vdW-DF2, 13% in r²SCAN-D4, 19% in r²SCAN+rVV10 and 11% in PBE0-D4, with biases of +8%, +3%, +17% and +3%. Part of that is the measurements', as two of one compound differ by 13% on average, in the 39 that have several. In rev-vdW-DF2 the change between 92 like pairs was off by 14 kJ/mol (81% of its mean size), with the right sign in 40 of the 53 changes of 10 kJ/mol or more. On 29, the kelvins at which a measured pressure is reached were off by 8%, 12%, 8% and 12%, in that order of methods, and the pressures by a mean 1.0, 1.6, 1.0 and 1.7 powers of ten. For the 16 metal-organics, hypothetical packings included, log10 of the calculated pressure over the measured one averaged +1.2, +1.9, +0.1 and +2.4, and 9 M(acac)3's entropies of sublimation were 12 to 20% too high, which r²SCAN+rVV10's high enthalpies offset. Hypothetical packings were off by 24% in 25 enthalpies and 15% in 6 temperatures, in rev-vdW-DF2. The worst temperature, ZrBr4's, was off by -44%."], "members": [{"member": "Al2(C4H7O3)2(Me)4 (C4H7O3 is COC(=O)C(C)[O-]; Me is [CH3-]) in P2_1/c, hypothetical, packed as its analogue in COD 1542282", "rev-vdW-DF2": 148.5, "r²SCAN-D4": 139.5, "r²SCAN+rVV10": 157.2, "PBE0-D4": 130.1}, {"member": "Al2(C6H14NO)2(Me)4 (C6H14NO is CC(C)N([O-])C(C)C; Me is [CH3-]) in P-1, COD 7013677", "note": "Free Al2(C6H14NO)2(Me)4 has 1 mode under 15 cm⁻¹ in size. Unless it's only a group's turning, such a mode swings too far in the harmonic model, and each may overstate the pressure two to four times.", "rev-vdW-DF2": 132.8, "r²SCAN-D4": 113.0, "r²SCAN+rVV10": 132.2, "PBE0-D4": 104.9}, {"member": "Al2(C7H17N2O)2(Me)4 (C7H17N2O is CN(C)CC([O-])CN(C)C; Me is [CH3-]) in P-1, hypothetical, packed as its analogue in COD 4339029", "rev-vdW-DF2": 132.7, "r²SCAN-D4": 115.4, "r²SCAN+rVV10": 138.1, "PBE0-D4": 102.4}, {"member": "Al2(C6H14NO)2(tBu)4 (C6H14NO is CC(C)(C)NCC[O-]; tBu is C[C-](C)C) in P2_1/c, hypothetical, packed as its analogue in COD 7004760", "rev-vdW-DF2": 166.3, "r²SCAN-D4": 143.1, "r²SCAN+rVV10": 170.0, "PBE0-D4": 130.3}, {"member": "Al2(CH2SiMe3)4(OiPr)2 (CH2SiMe3 is C[Si](C)(C)[CH2-]; OiPr is CC(C)[O-]) in P-1, hypothetical, packed as its analogue in COD 4064161", "rev-vdW-DF2": 158.7, "r²SCAN-D4": 136.1, "r²SCAN+rVV10": 155.6, "PBE0-D4": 133.2}, {"member": "Al2(C7H16NO)2(tBu)4 (C7H16NO is CC(C)(C)NCCC[O-]; tBu is C[C-](C)C) in C2/c, hypothetical, packed as its analogue in COD 7004764", "rev-vdW-DF2": 188.2, "r²SCAN-D4": 163.3, "r²SCAN+rVV10": 194.5, "PBE0-D4": 146.9}, {"member": "Al2(CH2SiMe3)4(OSiMe3)2 (CH2SiMe3 is C[Si](C)(C)[CH2-]; OSiMe3 is C[Si](C)(C)[O-]) in P-1, hypothetical, packed as its analogue in COD 2001514", "rev-vdW-DF2": 162.5, "r²SCAN-D4": 138.3, "r²SCAN+rVV10": 155.7, "PBE0-D4": 138.5}, {"member": "Al2(C4H11OSi)2(CH2SiMe3)4 (C4H11OSi is C[Si](C)(C)C[O-]; CH2SiMe3 is C[Si](C)(C)[CH2-]) in P-1, hypothetical, packed as its analogue in COD 2001513", "note": "Free Al2(C4H11OSi)2(CH2SiMe3)4 has 1 mode under 15 cm⁻¹ in size. Unless it's only a group's turning, such a mode swings too far in the harmonic model, and each may overstate the pressure two to four times.", "rev-vdW-DF2": 170.3, "r²SCAN-D4": 143.8, "r²SCAN+rVV10": 163.0, "PBE0-D4": 146.2}, {"member": "Al2(C12H27O4Si)2(Me)4 (C12H27O4Si is CC(C)(C)O[Si]([O-])(OC(C)(C)C)OC(C)(C)C; Me is [CH3-]) in Pnn2, COD 4079030", "rev-vdW-DF2": 163.8, "r²SCAN-D4": 135.6, "r²SCAN+rVV10": 161.0, "PBE0-D4": 131.9}], "agreement": {"margin": 2.0, "all methods": {"on_each_member's_sign": {"agree": 9, "disagree": 0}, "on_each_pair's_order": {"agree": 22, "disagree": 7, "too_close_to_tell": 7}}, "r²SCAN-D4 against rev-vdW-DF2": {"on_each_member's_sign": {"agree": 9, "disagree": 0}, "on_each_pair's_order": {"agree": 29, "disagree": 2, "too_close_to_tell": 5}, "mean_difference": -21.7, "mean_absolute_difference_as_percent_of_the_mean_size": 13.7, "mean_absolute_difference_in_changes_between_members_as_percent_of_their_mean_size": 31.0}, "r²SCAN+rVV10 against rev-vdW-DF2": {"on_each_member's_sign": {"agree": 9, "disagree": 0}, "on_each_pair's_order": {"agree": 29, "disagree": 1, "too_close_to_tell": 6}, "mean_difference": 0.389, "mean_absolute_difference_as_percent_of_the_mean_size": 3.1, "mean_absolute_difference_in_changes_between_members_as_percent_of_their_mean_size": 33.8}, "PBE0-D4 against rev-vdW-DF2": {"on_each_member's_sign": {"agree": 9, "disagree": 0}, "on_each_pair's_order": {"agree": 27, "disagree": 2, "too_close_to_tell": 7}, "mean_difference": -28.8, "mean_absolute_difference_as_percent_of_the_mean_size": 18.2, "mean_absolute_difference_in_changes_between_members_as_percent_of_their_mean_size": 39.4}}}, {"quantity": "the temperature at which the crystal's vapour pressure is 133 Pa, in K", "methods_and_checks": ["Plane-wave PAW DFT in VASP 6.6.1, at 520 eV, without spin–orbit coupling. rev-vdW-DF2 relaxed the crystal, with its cell and in its starting symmetry unless a mode at Γ proved clearly unstable, and the free molecule. r²SCAN-D4, r²SCAN+rVV10 and, in all but the dearest crystals, PBE0-D4 are single points on those structures. The compound is taken to stay this crystal and to evaporate whole: melting, other crystal forms, the loss of a ligand and decomposition weren't calculated, so a value doesn't show that it can be sublimed. Every method shares rev-vdW-DF2's harmonic vibrations. The crystal has no thermal expansion or disorder, which overstates the entropy of sublimation and the pressure. The gas is ideal, with one conformer and any mirror image. Above its melting point the real pressure is the liquid's, which is lower. In a check against measurements, rev-vdW-DF2 met our marks for enthalpies and temperatures, but missed our mark for changes between like compounds. They're mostly halides, carbonyls, cyclopentadienyls and β-diketonates, with no amide or alkoxide. Some vibrations, single points and gases' shapes were redone after its first scores. On 69 measured crystals the enthalpy's mean error was 13% in rev-vdW-DF2, 13% in r²SCAN-D4, 19% in r²SCAN+rVV10 and 11% in PBE0-D4, with biases of +8%, +3%, +17% and +3%. Part of that is the measurements', as two of one compound differ by 13% on average, in the 39 that have several. In rev-vdW-DF2 the change between 92 like pairs was off by 14 kJ/mol (81% of its mean size), with the right sign in 40 of the 53 changes of 10 kJ/mol or more. On 29, the kelvins at which a measured pressure is reached were off by 8%, 12%, 8% and 12%, in that order of methods, and the pressures by a mean 1.0, 1.6, 1.0 and 1.7 powers of ten. For the 16 metal-organics, hypothetical packings included, log10 of the calculated pressure over the measured one averaged +1.2, +1.9, +0.1 and +2.4, and 9 M(acac)3's entropies of sublimation were 12 to 20% too high, which r²SCAN+rVV10's high enthalpies offset. Hypothetical packings were off by 24% in 25 enthalpies and 15% in 6 temperatures, in rev-vdW-DF2. The worst temperature, ZrBr4's, was off by -44%."], "members": [{"member": "Al2(C4H7O3)2(Me)4 (C4H7O3 is COC(=O)C(C)[O-]; Me is [CH3-]) in P2_1/c, hypothetical, packed as its analogue in COD 1542282", "rev-vdW-DF2": 427.0, "r²SCAN-D4": 401.0, "r²SCAN+rVV10": 454.0, "PBE0-D4": 372.0}, {"member": "Al2(C6H14NO)2(Me)4 (C6H14NO is CC(C)N([O-])C(C)C; Me is [CH3-]) in P-1, COD 7013677", "note": "Free Al2(C6H14NO)2(Me)4 has 1 mode under 15 cm⁻¹ in size. Unless it's only a group's turning, such a mode swings too far in the harmonic model, and each may overstate the pressure two to four times.", "rev-vdW-DF2": 439.0, "r²SCAN-D4": 372.0, "r²SCAN+rVV10": 437.0, "PBE0-D4": 344.0}, {"member": "Al2(C7H17N2O)2(Me)4 (C7H17N2O is CN(C)CC([O-])CN(C)C; Me is [CH3-]) in P-1, hypothetical, packed as its analogue in COD 4339029", "rev-vdW-DF2": 406.0, "r²SCAN-D4": 353.0, "r²SCAN+rVV10": 424.0, "PBE0-D4": 312.0}, {"member": "Al2(C4H11OSi)2(CH2SiMe3)4 (C4H11OSi is C[Si](C)(C)C[O-]; CH2SiMe3 is C[Si](C)(C)[CH2-]) in P-1, hypothetical, packed as its analogue in COD 2001513", "note": "Free Al2(C4H11OSi)2(CH2SiMe3)4 has 1 mode under 15 cm⁻¹ in size. Unless it's only a group's turning, such a mode swings too far in the harmonic model, and each may overstate the pressure two to four times.", "rev-vdW-DF2": 476.0, "r²SCAN-D4": 399.0, "r²SCAN+rVV10": 455.0, "PBE0-D4": 406.0}], "agreement": {"margin": 5.0, "all methods": {"on_each_member's_sign": {"agree": 4, "disagree": 0}, "on_each_pair's_order": {"agree": 4, "disagree": 1, "too_close_to_tell": 1}}, "r²SCAN-D4 against rev-vdW-DF2": {"on_each_member's_sign": {"agree": 4, "disagree": 0}, "on_each_pair's_order": {"agree": 4, "disagree": 1, "too_close_to_tell": 1}, "mean_difference": -55.8, "mean_absolute_difference_as_percent_of_the_mean_size": 12.8, "mean_absolute_difference_in_changes_between_members_as_percent_of_their_mean_size": 75.2}, "r²SCAN+rVV10 against rev-vdW-DF2": {"on_each_member's_sign": {"agree": 4, "disagree": 0}, "on_each_pair's_order": {"agree": 4, "disagree": 1, "too_close_to_tell": 1}, "mean_difference": 5.5, "mean_absolute_difference_as_percent_of_the_mean_size": 3.9, "mean_absolute_difference_in_changes_between_members_as_percent_of_their_mean_size": 73.9}, "PBE0-D4 against rev-vdW-DF2": {"on_each_member's_sign": {"agree": 4, "disagree": 0}, "on_each_pair's_order": {"agree": 5, "disagree": 1}, "mean_difference": -78.5, "mean_absolute_difference_as_percent_of_the_mean_size": 18.0, "mean_absolute_difference_in_changes_between_members_as_percent_of_their_mean_size": 64.9}}}]}